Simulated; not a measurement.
{"formula": "AsO2", "space_group": "P-1", "property": "Bader charges", "method": {"name": "r²SCAN+rVV10, with Bader's analysis of the density", "program": "our DFT code", "known_error": "In our tests on over 100 crystals, our DFT code's and VASP's mean charges of an element differed by 0.01 e in the median, and by about 0.3 e at most, in perchlorates, where our DFT code's match a calculation with all the electrons."}, "notes": ["Sites are numbered by element in the order of the structure's list, and are given only where an element's atoms differ by 0.05 e or more.", "A Bader charge is not an oxidation state: in a salt it's usually smaller, and in an alloy it also counts how the atoms share the space.", "Our own script averages the atoms' charges, and gives any maximum of the density on a bond between two like atoms of a non-metal or metalloid to those atoms.", "The remaining notes are on the crystal's structure and ground state.", "The gap in r²SCAN+rVV10 is typically 20 to 30% too narrow, by our tests."], "values": {"mean_charges_e": {"As": 2.37, "O": -1.19}, "charges_of_unlike_sites_e": {"As1": 1.89, "As2": 2.86, "O1": -1.2, "O2": -1.19, "O3": -1.2, "O4": -1.15}, "mean_basin_volumes_Å3": {"As": 11.6, "O": 13.9}}, "structure": {"cell": {"a": 4.576, "b": 5.584, "c": 6.851, "alpha": 107.8, "beta": 105.63, "gamma": 94.79}, "sites": [["As", "2i", 0.0489, 0.1506, 0.2959], ["As", "2i", 0.4511, 0.507, 0.7943], ["O", "2i", 0.1939, 0.4294, 0.2391], ["O", "2i", 0.2454, 0.2274, 0.5808], ["O", "2i", 0.2846, 0.7229, 0.6703], ["O", "2i", 0.4291, 0.702, 0.0469]], "relaxed_in": "r²SCAN+rVV10", "starting_structure": "a calculated one from the Alexandria database"}, "ground_state": {"method": "r²SCAN+rVV10", "program": "our DFT code", "energy_above_hull_meV_per_atom": 21, "magnetic_order": "none"}, "notes_on_the_results": {"notes": ["The remaining notes are on the crystal's structure and ground state.", "The crystal lies 21 meV per atom above another structure of this formula, a measured one (COD 9007637) in space group Pnma."]}, "run_times": {"this_property": ["Our DFT code, r²SCAN+rVV10 single point with Bader charges (12 atoms, 240 k-points): 14 s on 16 vCPUs (AMD EPYC)."]}}